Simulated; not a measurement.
{"formula": "C8H16N2O6Zn", "space_group": "P2_1/c", "property": "electric field gradients and quadrupole couplings", "method": {"name": "r²SCAN+rVV10", "program": "dft", "known_error": "In our tests on 74 crystals, 83 quadrupole couplings of various elements lay typically 10% from the measured ones, and within 25% four times in five, though small ones can be far off."}, "notes": ["The gradients are for atoms at rest. Vzz is the tensor's principal value of largest size. A coupling is the size of eQVzz/h, for the isotope's tabulated quadrupole moment Q (Stone, IAEA, INDC(NDS)-0833, 2021). A site's number counts its element's sites in the structure's order.", "Our tests had no ²H, and no ¹⁴N in a molecule. Where water or a CH₃, NH₃ or NH₄ group turns, a measured coupling is an average, and can be far smaller.", "The remaining notes are on the crystal's structure and ground state.", "The gap in r²SCAN+rVV10 is typically 20 to 30% too narrow, by our tests."], "values": {"sites": {"N": {"Vzz_1e21_V_per_m2": -8.67, "asymmetry": 0.12, "Vzz_axis": "at 70° to its shortest bond (to C)", "isotope": "14N", "quadrupole_coupling_size_MHz": 4.28, "highest_NQR_line_MHz": 3.35}, "H1": {"Vzz_1e21_V_per_m2": 3.24, "asymmetry": 0.13, "isotope": "2H", "quadrupole_coupling_size_MHz": 0.224, "highest_NQR_line_MHz": 0.175}, "H2": {"Vzz_1e21_V_per_m2": 3.47, "asymmetry": 0.12, "isotope": "2H", "quadrupole_coupling_size_MHz": 0.24, "highest_NQR_line_MHz": 0.187}, "H3": {"Vzz_1e21_V_per_m2": 2.61, "asymmetry": 0.07, "isotope": "2H", "quadrupole_coupling_size_MHz": 0.181, "highest_NQR_line_MHz": 0.139}, "H4": {"Vzz_1e21_V_per_m2": 2.76, "asymmetry": 0.06, "isotope": "2H", "quadrupole_coupling_size_MHz": 0.19, "highest_NQR_line_MHz": 0.146}, "H5": {"Vzz_1e21_V_per_m2": 2.55, "asymmetry": 0.06, "isotope": "2H", "quadrupole_coupling_size_MHz": 0.176, "highest_NQR_line_MHz": 0.135}, "H6": {"Vzz_1e21_V_per_m2": 2.64, "asymmetry": 0.06, "isotope": "2H", "quadrupole_coupling_size_MHz": 0.183, "highest_NQR_line_MHz": 0.14}, "H7": {"Vzz_1e21_V_per_m2": 2.75, "asymmetry": 0.08, "isotope": "2H", "quadrupole_coupling_size_MHz": 0.19, "highest_NQR_line_MHz": 0.146}, "H8": {"Vzz_1e21_V_per_m2": 2.59, "asymmetry": 0.05, "isotope": "2H", "quadrupole_coupling_size_MHz": 0.179, "highest_NQR_line_MHz": 0.137}, "Zn": {"Vzz_1e21_V_per_m2": -4.99, "asymmetry": 0.78, "isotope": "67Zn", "quadrupole_coupling_size_MHz": 14.7, "highest_NQR_line_MHz": 4.03}, "C1": {"Vzz_1e21_V_per_m2": 3.97, "asymmetry": 0.34}, "C2": {"Vzz_1e21_V_per_m2": 2.26, "asymmetry": 0.41}, "C3": {"Vzz_1e21_V_per_m2": 2.61, "asymmetry": 0.26}, "C4": {"Vzz_1e21_V_per_m2": 2.78, "asymmetry": 0.42}, "O1": {"Vzz_1e21_V_per_m2": -10.7, "asymmetry": 0.78, "isotope": "17O", "quadrupole_coupling_size_MHz": 6.65, "highest_NQR_line_MHz": 1.82}, "O2": {"Vzz_1e21_V_per_m2": -13.3, "asymmetry": 0.73, "isotope": "17O", "quadrupole_coupling_size_MHz": 8.23, "highest_NQR_line_MHz": 2.28}, "O3": {"Vzz_1e21_V_per_m2": -12.8, "asymmetry": 0.55, "isotope": "17O", "quadrupole_coupling_size_MHz": 7.93, "highest_NQR_line_MHz": 2.26}}}, "structure": {"cell": {"a": 6.279, "b": 7.212, "c": 11.704, "beta": 102.9}, "sites": [["N", "4e", 0.3386, 0.1384, 0.0161], ["H", "4e", 0.0404, 0.5838, 0.7281], ["H", "4e", 0.1119, 0.7333, 0.1707], ["H", "4e", 0.2422, 0.0914, 0.4614], ["H", "4e", 0.32, 0.1926, 0.8383], ["H", "4e", 0.355, 0.6453, 0.3637], ["H", "4e", 0.4407, 0.1006, 0.5949], ["H", "4e", 0.4263, 0.0519, 0.192], ["H", "4e", 0.4164, 0.7264, 0.57], ["Zn", "2a", 0, 0, 0], ["C", "4e", 0.1083, 0.1484, 0.6066], ["C", "4e", 0.2941, 0.1688, 0.5435], ["C", "4e", 0.4386, 0.1367, 0.9129], ["C", "4e", 0.4993, 0.0574, 0.1159], ["O", "4e", 0.0376, 0.7279, 0.4077], ["O", "4e", 0.1044, 0.6314, 0.6645], ["O", "4e", 0.1037, 0.0067, 0.6681]], "relaxed_in": "r²SCAN+rVV10", "starting_structure": "a measured one from the Crystallography Open Database"}, "ground_state": {"method": "r²SCAN+rVV10", "program": "dft", "energy_above_hull_meV_per_atom": 118, "magnetic_order": "none"}, "notes_on_the_results": {"notes": ["Among the atoms of N, Vzz lies along 2 different directions.", "By Löwdin's projections, N's p orbital along the axis of Vzz holds 1.64 electrons, and the two across it 1.15 each on average. These counts move charge from anions to cations, so they compare only between sites with like neighbours, and to about 0.03 electron. In our tests such counts followed large changes of a gradient, but not always those of about 10%.", "The remaining notes are on the crystal's structure and ground state.", "Its volume ends 6% smaller than in the measured structure from which it began. The calculation leaves out thermal and zero-point expansion."]}, "run_times": {"this_property": ["r²SCAN+rVV10 single point with electric field gradients (66 atoms, 72 k-points): 19 s on 16 vCPUs (AMD EPYC).", "r²SCAN+rVV10 single point (66 atoms, 72 k-points): 37 s on 16 vCPUs (AMD EPYC).", "Together these used 15 vCPU-minutes."]}}